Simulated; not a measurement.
{"formula": "Rb3OsH7", "space_group": "P4_2/mnm", "property": "relaxed structure and formation energy", "method": {"name": "r²SCAN", "program": "dft", "known_error": "On compounds other than oxides and halides in our tests, it missed measured formation enthalpies by 0.06 eV per atom and volumes by 1.6% on average. Its competing phases and elements may have used any of our builds. Put on one zero, their energies agreed within 0.13 meV per atom in nine of ten, but about one magnetic run in fifty ended in another state."}, "notes": ["A learned potential took the relaxation's first steps, and DFT finished it. No distortion of lower symmetry was looked for, except any that an order of spins or orbitals brings, so the crystal may be unstable against one.", "The values with spin–orbit coupling rest on a further run, with no atom moved. All the others leave it out.", "The hull is built from a list of measured and predicted phases of these elements, in the same method. Most of those were relaxed by a learned potential and then loosely by DFT, which in a few left the potential's cell as it was.", "In our tests the cohesive energies of 22 transition metals missed by 0.4 eV per atom on average, and a compound carries its elements' errors in proportion.", "The formation energy leaves out zero-point energy, which matters with so much hydrogen.", "A label such as Rb1 counts that element's sites, in the structure's order.", "The formation energy is relative to bcc Rb, hcp Os and H₂ molecules.", "The gap in r²SCAN is typically 20 to 30% too narrow, by our tests.", "With spin–orbit coupling a gap in r²SCAN is usually too narrow, so it needn't be nearer the real one than the gap without."], "structure": {"cell": {"a": 11.241, "c": 6.007}, "sites": [["Rb", "4f", 0.1212, 0.1212, 0], ["Rb", "8i", 0.2008, 0.4678, 0], ["Os", "4g", 0.199, 0.801, 0], ["H", "4g", 0.3044, 0.6956, 0], ["H", "8i", 0.0863, 0.6954, 0], ["H", "8j", 0.266, 0.266, 0.239], ["H", "8j", 0.3853, 0.3853, 0.3281]], "relaxed_in": "r²SCAN", "before_relaxation": {"source": "a guess, made by putting other elements into another crystal's structure, and relaxing or resizing it with learned potentials", "space_group": "P4_2/mnm", "cell": {"a": 11.203, "c": 6.019}, "sites": [["Rb", "4f", 0.1202, 0.1202, 0], ["Rb", "8i", 0.2011, 0.467, 0], ["Os", "4g", 0.2011, 0.7989, 0], ["H", "4g", 0.3061, 0.6939, 0], ["H", "8i", 0.0897, 0.694, 0], ["H", "8j", 0.2646, 0.2646, 0.2405], ["H", "8j", 0.3832, 0.3832, 0.3306]]}}, "values": {"formation_energy_eV_per_atom": -0.333, "energy_above_hull_meV_per_atom": 0, "cohesive_energy_eV_per_atom": 2.76, "band_gap_eV": 1.98, "gap_is_direct": false, "least_direct_gap_eV": 2.0, "density_g_per_cm3": 3.97, "volume_Å3_per_atom": 17.25, "magnetic_order": "none", "formation_energy_with_spin_orbit_eV_per_atom": -0.33, "band_gap_with_spin_orbit_eV": 1.84, "least_direct_gap_with_spin_orbit_eV": 1.84, "dimensions_of_bonding": 3, "is_polar": false, "nearest_neighbours_Å": {"Os–H": 1.66, "Rb–H": 2.71}, "neighbours": {"Rb1": "10 H at 2.71 to 3.23 Å", "Rb2": "8 H at 2.78 to 3.06 Å", "Os": "7 H at 1.66 to 1.74 Å [OsH₇ pentagonal bipyramid]", "H1": "1 Os at 1.67 Å and 4 Rb (2 at 2.81 and 2 at 3.23 Å)", "H2 and H4": "1 Os at 1.69 to 1.74 Å and 4 Rb at 2.85 to 3.11 Å", "H3": "1 Os at 1.66 Å and 3 Rb (1 at 2.71 and 2 at 2.78 Å)"}, "shortest_distances_of_other_pairs_Å": {"Rb–Os": 3.7, "Rb–Rb": 3.85}, "lowest_mixture_of_other_formulas": [{"formula": "Rb4OsH6", "space_group": "R-3c", "share_of_atoms": 0.75, "formation_energy_eV_per_atom": -0.207, "structure_is_by_analogy": true}, {"formula": "H2", "share_of_atoms": 0.227}, {"formula": "Os", "share_of_atoms": 0.023}], "energy_above_that_mixture_meV_per_atom": -178}, "notes_on_the_results": {"notes": ["An estimate puts this formula's other structure higher. It rests on a stored DFT result in the DFT code's r²SCAN+rVV10, shifted by a fit to the scale of the DFT code's r²SCAN. Only the shift depends on a structure that a learned potential relaxed. The nearest is in space group Fmm2, and is estimated to lie about 10 meV per atom higher.", "The relaxed crystal is itself among the listed phases, one built by analogy with a form of Na₃OsH₇.", "No moments survive from a start with parallel spins.", "The band gap is indirect, from a point near k = (0, 0, 0.22) to Γ. At their nearest, the two edges' k-points lie 0.23 Å⁻¹ apart. The least direct gap lies at Γ. Here k is in the reciprocal axes of the conventional cell."]}, "run_times": {"relaxation_and_ground_state": ["The learned potential PET-MAD, first guess at the structure, which DFT may not use (44 atoms): 9 s on 4 vCPUs (AMD EPYC).", "r²SCAN single point, 2 runs (44 atoms): 10 s (8 k-points) and 22 s (12 k-points, spin-polarised) on 4 vCPUs (AMD EPYC).", "r²SCAN single point (44 atoms, 54 k-points): 10 s on 16 vCPUs (AMD EPYC).", "r²SCAN relaxation (44 atoms, 12 k-points, 5 steps): 10 s on 16 vCPUs (Intel Xeon).", "r²SCAN single point with band energies, 2 runs (44 atoms, 12 k-points): 8 s (bands at 9 k-points) and 10 s (bands at 32 k-points) on 16 vCPUs.", "r²SCAN+SOC single point with band energies, 2 runs (44 atoms, 8 k-points): 28 s (with a search for the band edges over many further k-points) and 30 s (bands at 11 k-points) on 16 vCPUs (Intel Xeon).", "Together these used 28 vCPU-minutes."]}}